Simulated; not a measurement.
{"formula": "CdIn2SiAs4", "space_group": "I-42m", "property": "surface energy and band edges", "of": {"face": "(1 0 2)", "termination": "As, with CdIn2SiAs2 at 0.16 Å beneath it as cut"}, "method": {"name": "r²SCAN+rVV10 on a slab, with HSE06 for the band edges that are marked so", "program": "dft", "known_error": "In our tests on ten faces, ionisation energies were on average 0.4 eV off in HSE06 and 0.8 in r²SCAN, and up to 1.1 and 1.7 too low (MgO), and seven faces' affinities 0.3 and 0.4 eV off on average, and up to 0.9 and 1.2; the surface energy is untested."}, "notes": ["The cut breaks 4.0 In–As (2.63 Å), 2.0 Cd–As (2.66 Å) and 2.0 Si–As (2.36 Å) bonds per nm², for the two new faces together.", "The slab is bare and stoichiometric. A learned potential (PET-OMat) chose its cut and starting positions, from which r²SCAN+rVV10 relaxed it, with its middle held. A reconstruction may have been missed."], "caution": "The crystal's structure or ground state is in some doubt; see the notes after the results.", "values": {"surface_energy_J_per_m2": 0.74, "ionisation_energy_eV": 5.25, "electron_affinity_eV": 4.59, "ionisation_energy_hse06_eV": 5.38, "electron_affinity_hse06_eV": 4.39, "gap_at_face_eV": 0.66, "tensile_surface_stress_averaged_over_directions_N_per_m": 0.5, "outer_atoms_move_out_from_slab_middle_A": {"As": 0.3}}, "structure": {"cell": {"a": 5.989, "c": 11.529}, "sites": [["Cd", "2a", 0, 0, 0], ["In", "4d", 0, 0.5, 0.25], ["Si", "2b", 0, 0, 0.5], ["As", "8i", 0.2292, 0.2292, 0.3838]], "relaxed_in": "r²SCAN+rVV10", "starting_structure": "a calculated one from the Alexandria database", "slab": {"atoms": 64, "thickness_A": 16.6, "surface_cell": {"a": 5.99, "b": 16.63, "gamma": 90.0}}}, "ground_state": {"method": "r²SCAN+rVV10", "program": "dft", "energy_above_hull_meV_per_atom": 4, "magnetic_order": "none"}, "notes_on_the_results": {"notes": ["The remaining notes are on the crystal's structure and ground state.", "At its size, the gap in r²SCAN+rVV10 is typically 20 to 40% too narrow, by our tests, and can be under half the real one."]}, "run_times": {"this_property": ["The learned potential PET-OMat, first guess at the structure, which DFT may not use (8 atoms): 7 s on 4 vCPUs (Intel Xeon).", "The learned potential PET-OMat, screening and relaxations of candidate slabs, 3 runs (at most 128 atoms): from 53 s (1 face) to 4.4 min (13 faces) on 16 vCPUs, summing to 6.7 min.", "r²SCAN+rVV10 relaxation in a fixed cell (40 atoms, 8 k-points, cell with vacuum, 4 steps): 5 s on one H100 GPU.", "r²SCAN+rVV10 relaxation in a fixed cell, 5 runs (cell with vacuum): from 28 s (32 atoms, 16 k-points, 2 steps) to 2.4 min (64 atoms, 8 k-points, 6 steps) on 16 vCPUs (AMD EPYC), summing to 5.2 min.", "r²SCAN+rVV10 single point, 6 runs: from 28 s (8 atoms, 128 k-points) to 2.3 min (40 atoms, 10 k-points, cell with vacuum) on 4 vCPUs, summing to 5.3 min.", "r²SCAN+rVV10 single point, 9 runs: from 18 s (40 atoms, 3 k-points, cell with vacuum) to 1.8 min (40 atoms, 64 k-points, cell with vacuum) on 16 vCPUs (AMD EPYC), summing to 6.3 min.", "r²SCAN+rVV10 single point with band energies, 3 runs (cell with vacuum): from 48 s (32 atoms, 25 k-points, bands at 28 k-points) to 2.9 min (64 atoms, 10 k-points, bands at 18 k-points) on 16 vCPUs (AMD EPYC), summing to 4.7 min.", "r²SCAN+rVV10 single point with band energies, 2 runs (8 atoms, bands at 1 k-point): 10 s (75 k-points) and 12 s (5×5×5 k-mesh) on 4 vCPUs (AMD EPYC).", "HSE06 single point with band energies (8 atoms, 75 k-points, bands at 1 k-point): 34 s on 16 vCPUs (AMD EPYC).", "HSE06 single point, 3 runs (cell with vacuum): from 5.2 min (24 atoms, 9 k-points) to 39 min (40 atoms, 3 k-points) on 16 vCPUs (AMD EPYC), summing to 57 min.", "Together these used 22 vCPU-hours and 5 s of an H100.", "These runs were for 3 cuts of its faces together."]}}